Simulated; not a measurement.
{"material": "amorphous Hf₅₀Al₂₉La₂₁ oxynitride with 11% N", "family": "amorphous high-κ oxides", "design": {"base": "Hf", "second": "La", "second_percent": 21, "third": "Al", "third_percent": 29, "fourth": null, "fourth_percent": 0, "nitrogen": 11}, "nominal_atomic_percent": {"Al": 10.91, "Hf": 18.81, "La": 7.9, "N": 6.86, "O": 55.53}, "method": "One cell of this glass, which learned potentials quenched from the melt and DFT then relaxed. One cell's values scatter about the glass's. Springs kept the hot anions from pairing. So fast a quench leaves more disorder than a real glass has, and the composition may really crystallise or unmix. VASP then calculated the cells in r²SCAN+rVV10 at one k-point, without spin. A cell counts as relaxed if no force is over 0.15 eV/Å. A learned potential proposes how the ions follow a strain or a field, and directions in which it slides are pinned. That can leave one cell's modulus a fifth too high. The moduli are Voigt's averages, an upper bound. Neighbours are counted within 1.32 times the cation's usual distance to its three nearest anions, and their means are over the cations. The mean bond length averages each kind of bond's median. The formation energy is from the elements' crystals and molecules, whose runs had their own cutoff and k-meshes, with no correction. The electrons' responses are plain r²SCAN's. The spectrum is of independent electrons on a finer mesh, with the empty bands raised by HSE06's shift. Tauc's line is fitted where α is 30,000 to 200,000 per cm, and no gap is given where it ends well below the cells' lowest transitions. The index is at 633 nm, from ε∞ in a finite field, with that spectrum's dispersion.", "check_against_measurements": {"summary": "Against measurements on dense films and bulk glasses of oxides and oxynitrides, this method's mean error, and its root-mean-square error in a change, were: density 1% low and 5% (45 cases); Young's modulus 18% low and 21% (29 cases); index 1% high and 3% (34 cases); dielectric constant κ 3% low and 37% (76 cases); Tauc gap 13% low and 23% (31 cases, and 1 with no value). Over amorphous materials of all sorts, they were 1% high and 2% for 50 bond lengths, and 1% high and 13% for 53 coordination numbers. No formation energy or thermal conductivity was compared.", "properties": {"density": {"bar": "met", "least_change_taken_as_resolved": "12%"}, "Young's modulus": {"bar": "missed, with an error in a change of 21% (23% among films), against a bar of 11% and 64% for predicting no change", "least_change_taken_as_resolved": "26%"}, "refractive index": {"bar": "missed, with an error in a change of 4.1% among films, against a bar of 3.5% and 19% for predicting no change", "least_change_taken_as_resolved": "7%"}, "dielectric constant κ": {"bar": "missed, with an error in a change of 37% (45% among films), against a bar of 15% and 90% for predicting no change", "least_change_taken_as_resolved": "57%"}, "Tauc gap": {"bar": "missed, with an error in a change of 23%, against a bar of 9% and 39% for predicting no change", "least_change_taken_as_resolved": "26%"}, "mean bond length": {"bar": "missed, with an error in a change of 2.7% among films, against a bar of 2% and 22% for predicting no change", "least_change_taken_as_resolved": "4%"}, "mean coordination number": {"bar": "missed, with an error in a change of 13% (15% among films), against a bar of 10% and 69% for predicting no change", "least_change_taken_as_resolved": "17%"}}}, "atoms_in_the_cell": {"Al": 11, "Hf": 19, "La": 8, "N": 7, "O": 56}, "density_g_per_cm3": 7.185, "youngs_modulus_gpa": 113.706, "mean_coordination": 5.711, "mean_bond_length_angstrom": 2.153, "formation_energy_ev_per_atom": -3.36, "static_dielectric_constant": 18.571, "refractive_index": 2.04, "tauc_gap_ev": 4.529, "bulk_modulus_gpa": 113.467, "shear_modulus_gpa": 42.651, "electronic_dielectric_constant": 4.031, "hse06_gap_between_levels_at_gamma_ev": 4.513, "failures": [], "structure_from_the_learned_potential": {"cubic_cell_side_angstrom": 11.064, "positions_angstrom": {"Al": [[7.789, 4.119, 8.192], [5.799, 2.713, 1.642], [5.527, 9.498, 7.452], [8.531, 8.676, 7.582], [5.904, 6.679, 8.592], [9.159, 8.045, 10.375], [8.594, 0.014, 5.905], [1.709, 6.431, 2.471], [10.048, 4.532, 10.064], [6.329, 0.04, 0.069], [8.66, 3.163, 2.186]], "Hf": [[1.903, 4.068, 8.769], [9.472, 8.369, 4.159], [9.326, 0.186, 0.361], [4.258, 7.537, 2.44], [0.377, 9.81, 9.167], [7.136, 5.861, 0.234], [3.993, 5.072, 0.031], [6.788, 0.907, 8.001], [2.903, 0.626, 6.694], [7.235, 8.671, 1.926], [10.6, 1.69, 8.149], [10.941, 2.201, 4.651], [0.713, 9.798, 5.717], [3.527, 8.874, 10.032], [10.099, 5.901, 1.728], [2.804, 1.79, 3.419], [0.566, 2.373, 0.931], [0.674, 6.814, 10.036], [4.236, 4.652, 3.597]], "La": [[3.142, 7.41, 6.413], [10.699, 5.578, 6.268], [6.685, 6.611, 5.465], [4.357, 3.727, 6.758], [3.559, 1.267, 10.199], [5.246, 10.557, 4.372], [1.451, 9.671, 1.802], [7.615, 2.897, 5.129]], "N": [[0.71, 11.048, 7.488], [9.893, 8.413, 8.727], [9.54, 6.25, 10.715], [7.625, 10.483, 1.179], [4.758, 0.166, 7.691], [1.761, 8.178, 9.065], [3.297, 5.584, 1.952]], "O": [[9.093, 6.768, 5.171], [7.057, 5.316, 9.278], [10.928, 3.023, 6.491], [5.304, 8.767, 5.867], [3.984, 1.43, 5.19], [10.165, 0.387, 9.615], [3.137, 11.036, 2.861], [0.099, 0.44, 1.252], [7.494, 7.913, 10.98], [5.12, 6.475, 10.294], [0.927, 2.587, 2.944], [2.386, 7.886, 3.228], [7.264, 9.956, 7.679], [9.513, 3.434, 3.728], [4.478, 2.808, 2.779], [0.298, 5.825, 3.323], [8.332, 4.809, 1.593], [6.165, 6.78, 1.86], [2.896, 3.872, 4.673], [2.123, 10.415, 10.369], [4.499, 6.603, 4.307], [6.954, 0.623, 5.636], [5.833, 4.344, 4.883], [3.772, 3.681, 9.603], [4.934, 10.26, 10.466], [10.898, 4.279, 0.603], [2.581, 2.322, 7.744], [7.364, 0.718, 9.86], [4.774, 8.24, 8.449], [7.282, 7.417, 7.61], [0.752, 7.017, 1.047], [5.761, 4.253, 0.741], [2.707, 9.771, 5.889], [8.815, 1.135, 7.302], [0.014, 9.541, 3.825], [9.139, 3.391, 9.088], [0.677, 2.631, 9.703], [7.636, 9.038, 3.947], [2.294, 5.161, 7.164], [2.183, 5.514, 10.239], [5.43, 1.452, 0.565], [9.371, 2.147, 0.974], [2.518, 2.186, 0.962], [3.296, 8.213, 0.764], [9.574, 0.834, 4.719], [7.146, 2.527, 2.722], [1.455, 0.943, 4.971], [5.102, 5.894, 7.202], [9.339, 9.465, 6.077], [10.254, 9.289, 0.09], [5.361, 9.198, 2.526], [8.368, 4.669, 6.628], [0.093, 5.222, 8.79], [0.731, 7.841, 6.028], [9.083, 7.598, 2.303], [6.557, 2.91, 7.649]]}}, "structure_relaxed_by_dft": {"cubic_cell_side_angstrom": 11.022, "positions_angstrom": {"Al": [[7.728, 4.103, 8.165], [5.77, 2.668, 1.69], [5.561, 9.404, 7.511], [8.529, 8.601, 7.59], [5.831, 6.596, 8.631], [9.101, 8.019, 10.376], [8.557, 11.013, 5.875], [1.668, 6.435, 2.495], [9.992, 4.506, 10.01], [6.368, 0.028, 0.104], [8.636, 3.151, 2.171]], "Hf": [[1.869, 4.06, 8.714], [9.414, 8.36, 4.133], [9.344, 0.237, 0.305], [4.22, 7.501, 2.407], [0.396, 9.782, 9.143], [7.008, 5.82, 0.265], [3.842, 4.821, 0.063], [6.798, 0.886, 8.003], [2.882, 0.533, 6.771], [7.191, 8.654, 1.922], [10.564, 1.701, 8.067], [10.895, 2.163, 4.546], [0.711, 9.729, 5.682], [3.536, 8.856, 10.007], [10.022, 5.892, 1.728], [2.84, 1.769, 3.641], [0.687, 2.492, 0.842], [0.63, 6.8, 9.981], [4.212, 4.639, 3.589]], "La": [[3.118, 7.345, 6.458], [10.664, 5.531, 6.162], [6.645, 6.557, 5.486], [4.332, 3.667, 6.777], [3.655, 1.282, 10.097], [5.245, 10.43, 4.415], [1.431, 9.653, 1.785], [7.61, 2.868, 5.131]], "N": [[0.711, 10.975, 7.439], [9.896, 8.336, 8.731], [9.485, 6.228, 10.685], [7.683, 10.46, 1.206], [4.743, 0.114, 7.767], [1.777, 8.151, 9.014], [3.243, 5.572, 1.963]], "O": [[9.022, 6.759, 5.14], [7.001, 5.271, 9.266], [10.851, 2.986, 6.372], [5.316, 8.702, 5.914], [4.004, 1.376, 5.303], [10.091, 0.372, 9.48], [3.104, 0.061, 2.774], [0.304, 0.531, 0.98], [7.421, 7.884, 10.949], [5.035, 6.338, 10.33], [1.049, 2.498, 2.868], [2.367, 7.887, 3.238], [7.287, 9.91, 7.695], [9.516, 3.45, 3.69], [4.416, 2.76, 2.78], [0.259, 5.834, 3.357], [8.265, 4.783, 1.592], [6.135, 6.749, 1.921], [2.884, 3.819, 4.68], [2.196, 10.449, 10.229], [4.453, 6.58, 4.308], [6.905, 0.587, 5.644], [5.815, 4.302, 4.85], [3.859, 3.749, 9.278], [5.004, 10.175, 10.46], [10.834, 4.298, 0.608], [2.475, 2.242, 7.755], [7.411, 0.73, 9.863], [4.756, 8.156, 8.469], [7.224, 7.39, 7.653], [0.723, 7.0, 1.058], [5.692, 4.199, 0.809], [2.715, 9.696, 5.881], [8.774, 1.149, 7.236], [11.019, 9.543, 3.786], [9.063, 3.37, 9.049], [0.542, 2.695, 9.617], [7.572, 9.035, 3.958], [2.207, 5.12, 7.079], [2.151, 5.497, 10.167], [5.433, 1.431, 0.573], [9.44, 2.15, 1.011], [2.622, 2.913, 0.474], [3.239, 8.249, 0.787], [9.502, 0.826, 4.664], [7.14, 2.482, 2.734], [1.437, 0.906, 5.008], [5.059, 5.843, 7.2], [9.328, 9.419, 6.075], [10.241, 9.281, 0.098], [5.314, 9.186, 2.498], [8.292, 4.654, 6.594], [0.053, 5.218, 8.722], [0.711, 7.77, 5.977], [9.029, 7.604, 2.281], [6.524, 2.869, 7.618]]}}, "run_times": ["melt and quench on the learned potential PET-MAD-S 1.6 (with VASP's single points, to correct its pressure), 6 runs (101 atoms): 3,964 to 4,861 s each on 4 vCPUs (AMD EPYC, Intel Xeon).", "r²SCAN+rVV10 relaxation in VASP, 6 runs (101 atoms): 331 to 959 s each on 16 vCPUs (AMD EPYC, Intel Xeon).", "r²SCAN response to a field in VASP, 4 runs (101 atoms): 1,119 to 2,871 s each on 16 vCPUs (AMD EPYC, Intel Xeon).", "r²SCAN+rVV10 force constants in VASP, 4 runs (101 atoms): 539 to 1,610 s each on 16 vCPUs (AMD EPYC).", "r²SCAN+rVV10 elastic constants in VASP, 6 runs (101 atoms): 1,053 to 2,061 s each on 16 vCPUs (AMD EPYC, Intel Xeon).", "HSE06 levels in VASP, 4 runs (101 atoms): 282 to 445 s each on 16 vCPUs (AMD EPYC).", "r²SCAN optical spectrum in VASP, 4 runs (101 atoms): 368 to 1,267 s each on 16 vCPUs (AMD EPYC, Intel Xeon)."]}